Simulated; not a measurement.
{"formula": "La2Pd3AuSn4", "space_group": "P-4m2", "property": "electric field gradients and quadrupole couplings", "method": {"name": "r²SCAN", "program": "our DFT code", "known_error": "These runs use's own PAW data, which differ from the ground state's."}, "notes": ["The gradients are for atoms at rest. Vzz is the tensor's principal value of largest size. A coupling is the size of eQVzz/h, for the isotope's tabulated quadrupole moment Q (Stone, IAEA, INDC(NDS)-0833, 2021). A site's number counts its element's sites in the structure's order.", "Spin–orbit coupling is left out, which can move the gradients at and beside Au and Sn. In our tests it moved some heavy elements' by next to nothing, and Bi's in Bi₂Se₃ by over half."], "structure": {"cell": {"a": 4.611, "c": 10.844}, "sites": [["La", "2g", 0, 0.5, 0.2441], ["Pd", "1a", 0, 0, 0], ["Pd", "2g", 0, 0.5, 0.6263], ["Au", "1b", 0.5, 0.5, 0], ["Sn", "1c", 0.5, 0.5, 0.5], ["Sn", "1d", 0, 0, 0.5], ["Sn", "2g", 0, 0.5, 0.8669]], "relaxed_in": "r²SCAN", "starting_structure": "a calculated one from the Alexandria database"}, "values": {"sites": {"La": {"Vzz_1e21_V_per_m2": 3.7, "asymmetry": 0.34, "isotope": "139La", "quadrupole_coupling_size_MHz": 18.4, "highest_NQR_line_MHz": 3.9}, "Pd1": {"Vzz_1e21_V_per_m2": -1.25, "asymmetry": 0.0, "isotope": "105Pd", "quadrupole_coupling_size_MHz": 19.9, "highest_NQR_line_MHz": 5.98}, "Pd2": {"Vzz_1e21_V_per_m2": null}, "Au": {"Vzz_1e21_V_per_m2": -6.77, "asymmetry": 0.0, "Vzz_axis": "along c", "isotope": "197Au", "quadrupole_coupling_size_MHz": 89.5, "highest_NQR_line_MHz": 44.7}, "Sn1": {"Vzz_1e21_V_per_m2": -13.7, "asymmetry": 0.0}, "Sn2": {"Vzz_1e21_V_per_m2": -13.4, "asymmetry": 0.0}, "Sn3": {"Vzz_1e21_V_per_m2": -2.8, "asymmetry": 0.07}}}, "ground_state": {"method": "r²SCAN", "program": "our DFT code", "energy_above_hull_meV_per_atom": 0, "magnetic_order": "none"}, "notes_on_the_results": {"notes": ["In 10²¹ V/m², Vzz comes out as −0.59 (asymmetry 0.21) at Pd2. That isn't given as a value, since it changes much with the k-points.", "By Löwdin's projections in our DFT code, Au's d orbitals hold 9.62 electrons, and dxy + dx²−y² − (dxz + dyz)/2 − dz² is +0.02, with z along the axis of Vzz. These counts move charge from anions to cations, so they compare only between sites with like neighbours, and to about 0.03 electron. A positive imbalance makes Vzz more positive, but uneven p orbitals, which aren't counted, often outweigh it.", "The gradient at Pd1 is what is left of large parts that cancel. In our repeats of gradients over 0.3 × 10²¹ V/m² that passed our other checks, our DFT code's and VASP's sizes differed by over a quarter at 3 of 36 sites of Pd.", "The gradient at Au is less sure than the known error says. Those of linear gold(I) were 11 to 38% too small, and those of square-planar gold(III) up to 1.9 mm/s off, most of all where the measured one is near zero.", "At La, Pd1, Sn1, Sn2 and Sn3, a coarser mesh of k-points may change the gradient by up to a quarter, or by 0.04 × 10²¹ V/m² where it is small."]}, "run_times": {"this_property": ["Our DFT code, r²SCAN single point with electric field gradients (10 atoms, 1,690 k-points): 4.3 min on 4 vCPUs (Intel Xeon).", "Our DFT code, r²SCAN single point with electric field gradients on a coarser k-mesh as a check (10 atoms, 784 k-points): 63 s on 4 vCPUs (Intel Xeon).", "Our DFT code, r²SCAN single point (10 atoms, 384 k-points): 40 s on 4 vCPUs (AMD EPYC).", "Together these used 24 vCPU-minutes."]}}